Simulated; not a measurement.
{"capacitor": "A film of wurtzite AlN (0001), 8 cation planes thick, at the polar bulk's lattice, between Ru(0001) electrodes, with 1/3 N removed for each outermost cation at the top face", "model": "It's a periodic stack at 0 K, which starts as one domain with abrupt, coherent interfaces, though the search may move their outermost anions. One slab of the electrode joins the film's top to the next image's bottom, which shorts the capacitor. The cell's area is 25.0 Å², each plane has 3 of the film's cations, and the electrodes are strained onto it. Unless a change is named, the film starts stoichiometric, in whole bilayers. Polarisation is counted from the flat, layered form's, so it points to the metal-polar face.", "method": "Plane-wave PAW DFT in VASP 6.6.1 at 520 eV, with 6 irreducible k-points, Gaussian smearing of 0.15 eV and no spin. For each face the learned potential PET-MAD proposed structures, from a basin-hopping search of the registry and the outermost atoms' places, at one orientation of the electrode. Where it found several low ones, they were ranked by three DFT steps each, in a film of 6 cation planes whose middle was held as in the bulk. The whole stack's atoms and its third cell vector were then relaxed in r²SCAN+rVV10, with PET-MAD proposing the steps. Every other method is a single point on that structure. A barrier is the distance from the Fermi level to the film's band edge, extrapolated to its outermost cations along the straight line of the electrostatic potential at its middle's atoms, whose slope is the field. In a polar (001) fluorite that line is fitted with a tail from each face, which falls to 31% a plane, so its field is the one that the middle would have without the faces' distortions. r²SCAN+rVV10's edges are those of a crystal that repeats the film's middle, on a Γ-centred mesh and without spin–orbit coupling. Each other method's edges are those, moved by its difference from r²SCAN+rVV10 in the bulk. r²SCAN+rVV10, PBEsol, LDA and RPBE, whose gaps are too small, are each self-consistent in the whole stack, as is TASK, whose gap is wider. The values with HSE06's edges keep r²SCAN+rVV10's potential and Fermi level in the stack. The polarisation is the Berry phase of the crystal that repeats the middle, and the displacement field adds the electrons' response to the film's field, by PBEsol's optical permittivity. A layer's offset is null where it lacks a fifth or more of the bulk's anions. A contact is a pair within 1.2 times the sum of its covalent radii, and isn't a bond where anions lie between two metals.", "known_errors": "These ideal interfaces miss our marks against measured ones, which are rough, oxidised and full of defects. Our 52 barriers with HSE06's edges are a mean of 0.6 eV (28%) off, counting three that we couldn't calculate as wholly wrong, and their changes between electrodes 0.47 eV (94%), with 71% of signs right. In GaN the Fermi level always came out too near the valence band, by up to 1.2 eV. In our own tests, HSE06 in the whole stack differed from its edges alone by a mean of 0.15 eV, and by up to 0.7 (25%). An electrode twice as thick moved two stacks' barriers by up to 0.07 eV (3%), and Quantum ESPRESSO matched VASP's PBEsol barriers to a mean of 0.01 eV (under 1%). The barriers' changes on switching also miss our mark. Eight are a mean of 0.7 eV (130%) from measured ones, which is worse than guessing no change. SrRuO₃'s screening length on BaTiO₃ is 2.1 and 3.4 times two measured ones. An electrode twice as thick moved two stacks' changes by 0.05 eV (14 and 10%). The four built-in voltages that we checked against measurements were a mean of 1.3 V (about 190%) off, and two had the wrong sign. These energies have no measured values to be checked against. Faces of nearly the same energy can have very different barriers, and the search can miss a lower one. Between HfO₂, Hf₀.₅Zr₀.₅O₂ and ZrO₂ on one electrode, beyond the usual shift between those films, 30% of the barriers differed by over 0.25 eV (14% of their mean), and the worst by 2.5 eV, which can reverse the change on switching. So such a difference may come from the face that was found, and not from the film or electrode.", "numerical_checks": {"polarised_upwards": "The relaxation took 5 DFT points, and left a largest force of 0.020 eV/Å. A single point with spin ended with no moment over 0.05 µB. A finer k-mesh moves PBEsol's barriers by up to 0.020 eV (0.5% of its gap), and the voltage across the film from -2.259 to -2.267 V (by 0%).", "polarised_downwards": "The relaxation took 9 DFT points, and left a largest force of 0.023 eV/Å. A single point with spin ended with no moment over 0.05 µB. A finer k-mesh moves PBEsol's barriers by up to 0.023 eV (0.5% of its gap), and the voltage across the film from -0.773 to -0.765 V (by 1%)."}, "doubts": ["Some of these results are doubtful; see the notes after them."], "the_film's_bulk": {"lattice": "stress-free", "atoms_in_its_cell": 4, "that_cell's_r²SCAN+rVV10_edges_A": [3.101, 3.101, 4.968], "angles_deg": [90.0, 90.0, 120.0], "gaps_eV": {"r²SCAN+rVV10": 4.93, "PBEsol": 4.22, "LDA": 4.32, "RPBE": 4.34, "TASK": 6.01, "HSE06": 5.67}, "the_polar_phase's_r²SCAN+rVV10_polarisation_across_the_film_uC_per_cm2": 135.2, "its_PBEsol_optical_permittivity": 4.7}, "the_electrodes": {"crystal": "hcp Ru", "face": "Ru(0001)", "r²SCAN+rVV10_bulk_a_b_c_A": [2.699, 2.699, 4.255], "principal_strains_to_fit_the_film_percent": [-0.5, -0.5], "atomic_planes": 6, "atoms_in_its_first_plane": {"Ru": 4}}, "on_switching": {"about": "Each polarity has its own lowest interfaces, so these include any change in their bonding or registry, which a real electrode may not follow. The effective screening length is ε₀ times the barrier's change over the displacement field's, and is negative where that bonding outweighs the imperfect screening.", "the_bottom_electrode": {"electron_barrier_with_the_polarisation_pointing_away_less_towards_it_eV": {"r²SCAN+rVV10": -0.24, "PBEsol": -0.25, "LDA": -0.24, "RPBE": -0.26, "TASK": -0.23, "the_methods_agree_in_sign": "yes", "PBEsol_on_a_finer_k-mesh": -0.21}, "r²SCAN+rVV10_effective_screening_length_A": -0.008}, "the_top_electrode": {"electron_barrier_with_the_polarisation_pointing_away_less_towards_it_eV": {"r²SCAN+rVV10": 1.95, "PBEsol": 1.74, "LDA": 1.78, "RPBE": 1.82, "TASK": 2.14, "the_methods_agree_in_sign": "yes", "PBEsol_on_a_finer_k-mesh": 1.71}, "r²SCAN+rVV10_effective_screening_length_A": 0.066}, "built-in_voltage_as_the_top's_electron_barrier_less_the_bottom's_interpolated_to_no_displacement_field_V": {"r²SCAN+rVV10": -1.69, "PBEsol": -1.56, "LDA": -1.58, "RPBE": -1.59, "TASK": -1.86, "the_methods_agree_in_sign": "yes"}, "mean_of_the_two_electron_barriers_upwards_less_downwards_eV": {"r²SCAN+rVV10": -1.09, "PBEsol": -1.0, "LDA": -1.01, "RPBE": -1.04, "TASK": -1.18, "the_methods_agree_in_sign": "yes"}, "energy_polarised_upwards_less_downwards_J_per_m2": {"r²SCAN+rVV10": 0.3, "PBEsol": 0.36, "LDA": 0.28, "RPBE": 0.42, "the_methods_agree_in_sign": "yes", "PBEsol_on_a_finer_k-mesh": 0.33}, "r²SCAN+rVV10_voltage_on_the_top_electrode_that_would_make_both_equally_stable_to_first_order_V": -0.11}, "what_the_change_does": {"about": "These are against the same capacitor with no change. The changed face was searched afresh, so they include any change in its reconstruction or registry, which can outweigh a small change's own effect. The N goes to N₂ at 0 K, with no zero-point energy or correction of the molecule's binding.", "without_the_change": "It stays polar, with 100% of the bulk's polarisation across its middle.", "polarised_upwards": {"outcome": "It stays polar, with 94% of the bulk's polarisation across its middle.", "shift_of_the_top's_electron_barrier_eV": {"r²SCAN+rVV10": -2.75, "PBEsol": -2.53, "LDA": -2.56, "RPBE": -2.61, "TASK": -3.0, "the_methods_agree_in_sign": "yes"}, "energy_of_the_change_eV_for_each_atom_removed": {"r²SCAN+rVV10": 3.45, "PBEsol": 3.11, "LDA": 3.42, "RPBE": 2.74, "the_methods_agree_in_sign": "yes", "PBEsol_on_a_finer_k-mesh": 3.08}}, "polarised_downwards": {"outcome": "It stays polar, with 102% of the bulk's polarisation across its middle.", "shift_of_the_top's_electron_barrier_eV": {"r²SCAN+rVV10": -0.65, "PBEsol": -0.61, "LDA": -0.61, "RPBE": -0.6, "TASK": -0.74, "the_methods_agree_in_sign": "yes"}, "energy_of_the_change_eV_for_each_atom_removed": {"r²SCAN+rVV10": 2.99, "PBEsol": 2.55, "LDA": 2.98, "RPBE": 2.09, "the_methods_agree_in_sign": "yes", "PBEsol_on_a_finer_k-mesh": 2.56}}}, "polarised_upwards": {"outcome": "It stays polar, with 94% of the bulk's polarisation across its middle.", "between_the_outermost_cation_planes_A": 17.88, "barriers_at_the_bottom_and_top_eV": {"HSE06's edges on r²SCAN+rVV10's line-up": {"for_electrons": [3.03, 0.54], "for_holes": [2.56, 5.05]}, "r²SCAN+rVV10": {"for_electrons": [2.93, 0.44], "for_holes": [1.91, 4.4]}, "PBEsol": {"for_electrons": [2.43, 0.18], "for_holes": [1.71, 3.96]}, "LDA": {"for_electrons": [2.53, 0.23], "for_holes": [1.71, 4.01]}, "RPBE": {"for_electrons": [2.51, 0.18], "for_holes": [1.75, 4.07]}, "TASK": {"for_electrons": [3.76, 1.01], "for_holes": [2.17, 4.92]}, "PBEsol_on_a_finer_k-mesh": {"for_electrons": [2.45, 0.19], "for_holes": [1.69, 3.95]}}, "upward_field_in_the_film_MV_per_cm": {"r²SCAN+rVV10": -13.9, "PBEsol": -12.6, "LDA": -12.9, "RPBE": -13.0, "TASK": -15.4}, "r²SCAN+rVV10_in_the_middle": {"upward_polarisation_of_its_structure_at_no_field_uC_per_cm2": 127.8, "upward_displacement_field_uC_per_cm2": 122.0, "strain_across_the_film_percent": -0.6}, "r²SCAN+rVV10_cation_planes_from_the_bottom": {"height_A": [0.0, 2.47, 4.93, 7.4, 9.87, 12.35, 14.77, 17.88], "cations'_offset_above_their_layer's_anions_A": [0.52, 0.54, 0.55, 0.55, 0.55, 0.55, 0.51, null], "that_offset_in_the_bulk_A": [0.59, 0.59, 0.59, 0.59, 0.59, 0.59, 0.59, 0.59], "states_at_the_Fermi_level_per_eV_and_cation": [0.008, 0.00069, 7.2e-05, 1.6e-05, 6.3e-05, 0.00033, 0.0034, 0.033], "cations'_mean_Bader_charge_e": [2.39, 2.4, 2.4, 2.4, 2.4, 2.4, 2.38, 2.09]}, "r²SCAN+rVV10_interfaces": {"bottom": {"outermost_cations_to_the_electrode's_first_plane_A": 2.63, "that_plane's_buckling_A": 0.07, "outermost_non-metals'_heights_beyond_those_cations_A": {"N": [0.51, 0.53, 0.53]}, "contacts_from_the_film_to_the_electrode": [{"pair": "N–Ru", "per_nm2": 12.0, "shortest_and_mean_A": [2.21, 2.22]}, {"pair": "Al–Ru", "per_nm2": 16.0, "shortest_and_mean_A": [2.8, 2.91]}], "Bader_charge_of_the_electrode's_nearer_half_e_per_nm2": 2.58, "outermost_non-metals'_mean_Bader_charges_e": {"N": -2.1}, "search": "PET-MAD relaxed 192 structures, and DFT tried 2. In J/m² over the chosen one they had 0.00, 0.01 in r²SCAN+rVV10, roughly, and 0.00, 0.09 on PET-MAD."}, "top": {"outermost_cations_to_the_electrode's_first_plane_A": 2.07, "that_plane's_buckling_A": 0.07, "outermost_non-metals'_heights_beyond_those_cations_A": {"N": [-1.13, -1.1]}, "contacts_from_the_film_to_the_electrode": [{"pair": "Al–Ru", "per_nm2": 36.0, "shortest_and_mean_A": [2.57, 2.6]}], "the_film_is_reconstructed_here": "Its outermost cations lie up to 1.1 Å from the bulk's sites.", "Bader_charge_of_the_electrode's_nearer_half_e_per_nm2": -11.22, "outermost_non-metals'_mean_Bader_charges_e": {"N": -2.47}, "search": "PET-MAD relaxed 192 structures, and DFT tried 2. In J/m² over the chosen one they had 0.00, 0.22 in r²SCAN+rVV10, roughly, and 0.00, 0.26 on PET-MAD."}}, "r²SCAN+rVV10_structure": {"formula": "N23Al24Ru24", "cell_A": [[0.0, 5.371, 0.0], [-4.651, 2.685, 0.0], [-1.452, 0.856, 33.157]], "atoms_x_y_z_A": "Ru -1.60 1.80 -6.81; Ru -3.91 5.83 -6.81; Ru -3.91 3.14 -6.81; Ru -1.59 4.48 -6.80; Ru -0.84 3.12 -4.69; Ru -0.79 5.83 -4.68; Ru -3.16 4.51 -4.68; Ru -3.15 7.17 -4.66; Ru -1.59 4.49 -2.68; Ru -1.59 1.66 -2.62; Ru -3.79 3.20 -2.62; Ru -4.05 5.89 -2.61; N -1.54 0.89 -0.53; N -3.09 3.54 -0.53; N -4.61 6.24 -0.51; Al -4.64 8.03 0.00; Al -1.53 2.67 0.00; Al -3.08 5.34 0.00; N -4.63 8.03 1.92; N -1.53 2.67 1.92; N -3.07 5.34 1.92; Al -1.53 6.25 2.47; Al -3.08 3.56 2.47; Al -4.63 6.24 2.47; N -1.53 6.25 4.39; N -3.08 3.56 4.39; N -4.63 6.25 4.39; Al -3.08 5.35 4.93; Al -4.63 8.04 4.94; Al -1.53 2.67 4.94; N -3.08 5.35 6.85; N -4.63 8.04 6.86; N -1.53 2.67 6.86; Al -1.53 6.24 7.40; Al -3.08 3.57 7.40; Al -4.63 6.24 7.40; N -1.54 6.24 9.32; N -3.08 3.57 9.32; N -4.62 6.24 9.32; Al -4.63 8.03 9.86; Al -1.53 2.66 9.86; Al -3.08 5.35 9.90; N -4.63 8.03 11.76; N -1.53 2.66 11.76; N -3.08 5.35 11.87; Al -1.49 0.90 12.35; Al -3.08 3.51 12.35; Al -0.02 3.58 12.35; N -1.51 0.88 14.26; N -3.08 3.53 14.26; N -4.65 6.26 14.26; Al -3.08 5.35 14.42; Al -1.53 2.66 14.94; Al -4.63 8.03 14.95; N -1.52 2.66 16.75; N -4.62 8.03 16.78; Al -0.75 1.34 17.88; Al -3.06 2.65 17.88; Al -0.76 3.99 17.88; Ru -4.58 5.35 19.93; Ru -2.31 4.03 19.94; Ru -2.31 6.66 19.94; Ru -4.61 8.03 20.00; Ru -3.05 2.65 22.05; Ru -0.73 3.99 22.05; Ru -0.73 1.32 22.05; Ru -3.05 5.34 22.11; Ru -4.60 5.34 24.17; Ru -4.60 8.03 24.17; Ru -2.27 3.99 24.18; Ru -2.27 1.32 24.18"}}, "polarised_downwards": {"outcome": "It stays polar, with 102% of the bulk's polarisation across its middle.", "between_the_outermost_cation_planes_A": 17.46, "barriers_at_the_bottom_and_top_eV": {"HSE06's edges on r²SCAN+rVV10's line-up": {"for_electrons": [3.27, 2.48], "for_holes": [2.42, 3.21]}, "r²SCAN+rVV10": {"for_electrons": [3.17, 2.39], "for_holes": [1.77, 2.56]}, "PBEsol": {"for_electrons": [2.69, 1.91], "for_holes": [1.55, 2.32]}, "LDA": {"for_electrons": [2.77, 2.01], "for_holes": [1.57, 2.33]}, "RPBE": {"for_electrons": [2.77, 2.01], "for_holes": [1.59, 2.35]}, "TASK": {"for_electrons": [3.99, 3.15], "for_holes": [2.04, 2.88]}, "PBEsol_on_a_finer_k-mesh": {"for_electrons": [2.66, 1.9], "for_holes": [1.57, 2.34]}}, "upward_field_in_the_film_MV_per_cm": {"r²SCAN+rVV10": -4.5, "PBEsol": -4.4, "LDA": -4.4, "RPBE": -4.3, "TASK": -4.8}, "r²SCAN+rVV10_in_the_middle": {"upward_polarisation_of_its_structure_at_no_field_uC_per_cm2": -137.3, "upward_displacement_field_uC_per_cm2": -139.1, "strain_across_the_film_percent": 0.2}, "r²SCAN+rVV10_cation_planes_from_the_bottom": {"height_A": [0.0, 2.53, 5.02, 7.51, 10.0, 12.49, 14.98, 17.46], "cations'_offset_above_their_layer's_anions_A": [-0.64, -0.6, -0.6, -0.6, -0.6, -0.6, -0.59, null], "that_offset_in_the_bulk_A": [-0.59, -0.59, -0.59, -0.59, -0.59, -0.59, -0.59, -0.59], "states_at_the_Fermi_level_per_eV_and_cation": [0.011, 0.0047, 0.00042, 4e-05, 1.5e-05, 9.5e-05, 0.00085, 0.016], "cations'_mean_Bader_charge_e": [2.27, 2.39, 2.4, 2.4, 2.4, 2.4, 2.4, 2.23]}, "r²SCAN+rVV10_interfaces": {"bottom": {"outermost_cations_to_the_electrode's_first_plane_A": 2.48, "that_plane's_buckling_A": 0.05, "outermost_non-metals'_heights_beyond_those_cations_A": {"N": [-0.65, -0.64, -0.62]}, "contacts_from_the_film_to_the_electrode": [{"pair": "Al–Ru", "per_nm2": 24.0, "shortest_and_mean_A": [2.6, 2.85]}], "Bader_charge_of_the_electrode's_nearer_half_e_per_nm2": -5.61, "outermost_non-metals'_mean_Bader_charges_e": {"N": -2.38}, "search": "Of 192 structures relaxed on PET-MAD, no other was distinct and low enough to try in DFT."}, "top": {"outermost_cations_to_the_electrode's_first_plane_A": 2.26, "that_plane's_buckling_A": 0.42, "outermost_non-metals'_heights_beyond_those_cations_A": {"N": [0.47, 0.52]}, "contacts_from_the_film_to_the_electrode": [{"pair": "N–Ru", "per_nm2": 24.0, "shortest_and_mean_A": [2.37, 2.43]}, {"pair": "Al–Ru", "per_nm2": 24.0, "shortest_and_mean_A": [2.56, 2.58]}], "Bader_charge_of_the_electrode's_nearer_half_e_per_nm2": -3.83, "outermost_non-metals'_mean_Bader_charges_e": {"N": -2.02}, "search": "PET-MAD relaxed 192 structures, and DFT tried 2. In J/m² over the chosen one they had 0.00, 0.06 in r²SCAN+rVV10, roughly, and 0.00, 0.01 on PET-MAD."}}, "r²SCAN+rVV10_structure": {"formula": "N23Al24Ru24", "cell_A": [[0.0, 5.371, 0.0], [-4.651, 2.685, 0.0], [0.987, 2.578, 32.842]], "atoms_x_y_z_A": "Ru -1.02 4.58 -6.73; Ru -1.02 1.90 -6.69; Ru -3.35 3.24 -6.69; Ru -3.34 5.91 -6.68; Ru -2.59 1.89 -4.58; Ru -0.24 3.24 -4.57; Ru -2.55 4.57 -4.57; Ru -0.24 0.56 -4.56; Ru -1.02 4.58 -2.51; Ru -1.01 1.90 -2.49; Ru -3.35 5.91 -2.47; Ru -3.34 3.22 -2.47; Al -3.17 7.16 -0.01; Al -0.06 1.75 0.00; Al -1.63 4.44 0.01; N -3.17 5.35 0.62; N -1.61 2.65 0.64; N -0.07 5.34 0.65; Al -3.17 5.35 2.53; Al -1.62 2.65 2.53; Al -0.07 5.34 2.54; N -3.17 7.13 3.13; N -1.62 4.45 3.13; N -0.07 1.76 3.13; Al -3.17 7.13 5.02; Al -1.62 4.45 5.02; Al -0.07 1.77 5.02; N -0.07 5.34 5.62; N -3.17 5.34 5.62; N -1.62 2.66 5.62; Al -0.07 5.35 7.51; Al -3.17 5.35 7.51; Al -1.62 2.66 7.51; N -3.17 7.14 8.11; N -1.62 4.45 8.11; N -0.07 1.77 8.11; Al -3.17 7.14 10.00; Al -1.62 4.45 10.00; Al -0.07 1.77 10.00; N -0.07 5.35 10.60; N -3.17 5.35 10.60; N -1.62 2.66 10.60; Al -0.06 5.35 12.49; Al -3.17 5.35 12.49; Al -1.62 2.66 12.49; N -1.62 4.45 13.06; N -0.07 1.77 13.10; N -3.17 7.14 13.11; Al -1.62 4.45 14.94; Al -0.07 1.77 14.99; Al -3.17 7.14 15.01; N -0.09 5.34 15.57; N -3.15 5.33 15.57; N -1.61 2.69 15.57; Al -0.13 5.31 17.46; Al -3.09 5.32 17.46; Al -1.62 2.75 17.46; N -3.16 7.14 17.93; N -0.06 1.77 17.99; Ru -1.60 4.46 19.42; Ru -1.57 1.75 19.82; Ru -3.91 3.17 19.83; Ru -3.96 5.81 19.83; Ru -2.34 3.14 21.85; Ru -2.37 5.80 21.85; Ru -0.05 4.49 21.86; Ru -0.04 1.79 21.87; Ru -1.59 4.47 23.97; Ru -3.90 3.12 23.99; Ru -3.90 5.83 23.99; Ru -1.60 1.79 23.99"}}, "notes_on_the_results": {"doubts": ["With the film polarised upwards, in PBEsol, LDA and RPBE a band edge at a face is within 0.3 eV of the Fermi level or past it, which may pin those methods there.", "In the capacitor that it's compared with, a finer k-mesh moves PBEsol's barriers by up to 0.036 eV (0.9% of its gap), and the voltage across the film from 0.184 to 0.132 V (by 28%)."]}, "run_times": ["r²SCAN+rVV10 relaxation of the film's bulk crystal in VASP (4 atoms): 126 s on 32 vCPUs (AMD EPYC).", "r²SCAN+rVV10, PBEsol, LDA, RPBE, TASK band edges of the film's bulk crystal in VASP (4 atoms): 22 s on 32 vCPUs (AMD EPYC).", "HSE06 band edges of the film's bulk crystal in VASP (4 atoms): 49 s on 32 vCPUs (AMD EPYC).", "r²SCAN+rVV10 Berry phases and PBEsol optical permittivity of the film's bulk crystal in VASP (4 atoms): 206 s on 32 vCPUs (Intel Xeon).", "r²SCAN+rVV10 relaxation of an electrode's bulk crystal in VASP (2 atoms): 217 s on 16 vCPUs (AMD EPYC).", "r²SCAN+rVV10 relaxation and single points of a molecule in VASP (2 atoms): 178 s on 16 vCPUs (AMD EPYC).", "search for an interface's structure with the learned potential PET-MAD, 4 runs (47 to 48 atoms): 222 to 294 s each on 32 vCPUs (AMD EPYC).", "first relaxation of a capacitor with the learned potential PET-MAD, 9 runs (59 to 72 atoms): 10 to 20 s each on 8 vCPUs (AMD EPYC, Intel Xeon).", "r²SCAN+rVV10 relaxation of a capacitor in VASP, with steps from PET-MAD, 9 runs (59 to 72 atoms): 621 to 2,755 s each on 32 vCPUs (AMD EPYC, Intel Xeon).", "r²SCAN+rVV10 single point of a capacitor in VASP, with Bader charges by critic2, 3 runs (71 to 72 atoms): 285 to 375 s each on 32 vCPUs (AMD EPYC, Intel Xeon).", "PBEsol, LDA, RPBE single points of a capacitor in VASP, 3 runs (71 to 72 atoms): 229 to 412 s each on 32 vCPUs (AMD EPYC).", "PBEsol single point of a capacitor in VASP, 3 runs (71 to 72 atoms): 280 to 343 s each on 32 vCPUs (AMD EPYC).", "r²SCAN+rVV10 single point of a capacitor with spin in VASP, 3 runs (71 to 72 atoms): 650 to 968 s each on 32 vCPUs (AMD EPYC, Intel Xeon).", "TASK single point of a capacitor in VASP, 3 runs (71 to 72 atoms): 228 to 312 s each on 32 vCPUs (AMD EPYC, Intel Xeon).", "r²SCAN+rVV10 band edges and Berry phase of a crystal that repeats the film's middle in VASP, 3 runs (4 atoms): 41 to 59 s each on 32 vCPUs (AMD EPYC)."]}